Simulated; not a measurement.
{"formula": "YTiTaO6", "space_group": "P-31c", "property": "refractive index and optical absorption", "method": {"name": "r²SCAN by independent particles, moved to HSE06's gap, without excitons, local fields, phonons or spin–orbit coupling", "program": "dft", "known_error": "In our tests on 54 crystals with direct gaps over 1.2 eV, it missed the refractive index measured below the gap by 3% on average, while Abbe numbers were about a quarter too high, and absorption near the edge was often only half the measured."}, "notes": ["The onsets share the error of HSE06's gap. In our tests on 35 oxides of early transition metals to which it gave over 4 eV, HSE06's gap was always wider than the measured one, mostly an edge of absorption, by 1.0 eV on average.", "The remaining notes are on the crystal's structure and ground state.", "In a wide-gap oxide of Ti, V, Nb, Ta, Mo or W, the gap in r²SCAN is typically 0 to 15% below the measured edge of absorption, by our tests."], "structure": {"cell": {"a": 5.166, "c": 9.679}, "sites": [["Y", "2b", 0, 0, 0], ["Ti", "2c", "1/3", "2/3", 0.25], ["Ta", "2d", "2/3", "1/3", 0.25], ["O", "12i", 0.0032, 0.3621, 0.1395]], "relaxed_in": "r²SCAN", "starting_structure": "a calculated one from the Alexandria database"}, "values": {"refractive_index_at_long_wavelengths": 2.08, "electronic_permittivity": 4.34, "refractive_index_at_589_nm": 2.13, "refractive_index_at_589_nm_by_polarisation": {"across c": 2.18, "along c": 2.04}, "birefringence_at_long_wavelengths": 0.121, "birefringence_at_589_nm": 0.132, "abbe_number": 30, "onset_of_direct_absorption_at_1_per_μm_eV": 5.22, "onset_above_band_gap_eV": 0.13, "onset_of_direct_absorption_at_10_per_μm_eV": 5.33, "direct_absorption_at_589_nm_per_μm": 0, "efficiency_of_an_ideal_solar_cell_0.5_μm_thick_by_direct_absorption_percent": 0.0}, "ground_state": {"method": "r²SCAN", "program": "dft", "energy_above_hull_meV_per_atom": 34, "magnetic_order": "none"}, "notes_on_the_results": {"notes": ["Every transition is moved up by 1.24 eV, which makes the least direct gap 5.12 eV, as in HSE06. The band gap in HSE06 is 5.09 eV, and without phonons nothing is absorbed between the two.", "The transition across r²SCAN's least direct gap, at M, is weak: its Kane energy 2|p|²/m is 0.03 eV, as a mean over polarisations (0.04 across c and 0.02 along c). The first transition at that point whose mean Kane energy is 1 eV or more lies 0.95 eV higher.", "The polarisations' onsets lie close together: their spread, from where one reaches 1 per μm to where all do, is 0.02 eV.", "Up to 12 eV, the mean ε₂, smoothed by 0.1 eV, has peaks of 5.4 at 6.0 eV, 5.4 at 7.3 eV and 5.5 at 8.8 eV.", "The remaining notes are on the crystal's structure and ground state.", "The crystal lies 34 meV per atom above another structure of this formula, one built by analogy with a form of HoTiTaO₆, in space group P2_1/c."]}, "run_times": {"this_property": ["HSE06 single point with band energies (18 atoms, 32 k-points, bands at 1 k-point): 18 s on 16 vCPUs (Intel Xeon).", "r²SCAN single point with independent-particle optics (18 atoms, 75 k-points, 153 bands, k·p interpolation between the k-points): 68 s on 4 vCPUs (Intel Xeon).", "r²SCAN single point with independent-particle optics (18 atoms, 75 k-points, 1 k-point for the optics, 60 empty bands): 15 s on 4 vCPUs (Intel Xeon).", "Together these used 10 vCPU-minutes."]}}